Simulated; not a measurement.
{"series": "Responses to fields and strains: HfO2 with 2n Yb on cation sites and n anion vacancies, in a cell of 32 formula units, stress-free", "what_changes": "the number n", "about": "These values are gathered from the members' own records, and the series may have further members that aren't given here. A pair of members is compared in the methods that have both. The methods disagree on it if two put it in opposite orders, each by more than any stated margin, and it's otherwise too close to tell if one is within that margin. Signs are counted likewise. A percentage is null where the mean size is within the margin. Agreement between methods doesn't show that they're right.", "quantities": [{"quantity": "the polar phase's mean static permittivity", "methods_and_checks": ["DFT, for one domain at 0 K, from structures that the learned potential PET-MAD proposed. Each functional has its own relaxations. Against measurements, the static permittivity of stress-free cells in r²SCAN+rVV10 had errors of −31 to +145% (8 values) in HfO2 and its alloys and −11 to +27% (6 values) in ZrO2 and its alloys."], "members": [{"member": "n = 0 (Hf32O64)", "r²SCAN+rVV10": 20.9, "r²SCAN": 21.6, "PBEsol": 22.3, "LDA": 21.1, "HSE06": 20.8}, {"member": "n = 1 (Hf30Yb2O63)", "r²SCAN+rVV10": 20.8, "r²SCAN": 21.5, "PBEsol": 22.1, "LDA": 21.0, "HSE06": 20.7}, {"member": "n = 2 (Hf28Yb4O62)", "r²SCAN+rVV10": 21.9, "r²SCAN": 22.1, "PBEsol": 23.4, "LDA": 22.7, "HSE06": 21.6}, {"member": "n = 3 (Hf26Yb6O61)", "note": "In every method the polar cell lies 38 to 40% of the way from the pure phase to the tetragonal phase, so its piezoelectric constants can be far from an undistorted one's. Of two searches for the stress-free polar phase, before any neutral vacancy was added, the less distorted cell was kept, which lay 39% of the way to another phase or variant. The other, at 45%, was 20 meV per formula unit lower in r²SCAN+rVV10.", "r²SCAN+rVV10": 23.9, "r²SCAN": 23.5, "PBEsol": 25.2, "HSE06": 22.7}], "agreement": {"margin": 0.2, "all methods": {"on_each_member's_sign": {"agree": 4, "disagree": 0}, "on_each_pair's_order": {"agree": 5, "disagree": 0, "too_close_to_tell": 1}}, "r²SCAN against r²SCAN+rVV10": {"on_each_member's_sign": {"agree": 4, "disagree": 0}, "on_each_pair's_order": {"agree": 5, "disagree": 0, "too_close_to_tell": 1}, "mean_difference": 0.3, "mean_absolute_difference_as_percent_of_the_mean_size": 2.3, "mean_absolute_difference_in_changes_between_members_as_percent_of_their_mean_size": 36.9}, "PBEsol against r²SCAN+rVV10": {"on_each_member's_sign": {"agree": 4, "disagree": 0}, "on_each_pair's_order": {"agree": 5, "disagree": 0, "too_close_to_tell": 1}, "mean_difference": 1.38, "mean_absolute_difference_as_percent_of_the_mean_size": 6.3, "mean_absolute_difference_in_changes_between_members_as_percent_of_their_mean_size": 6.8}, "HSE06 against r²SCAN+rVV10": {"on_each_member's_sign": {"agree": 4, "disagree": 0}, "on_each_pair's_order": {"agree": 5, "disagree": 0, "too_close_to_tell": 1}, "mean_difference": -0.425, "mean_absolute_difference_as_percent_of_the_mean_size": 1.9, "mean_absolute_difference_in_changes_between_members_as_percent_of_their_mean_size": 34.0}, "LDA against r²SCAN+rVV10": {"on_each_member's_sign": {"agree": 3, "disagree": 0}, "on_each_pair's_order": {"agree": 2, "disagree": 0, "too_close_to_tell": 1}, "mean_difference": 0.4, "mean_absolute_difference_as_percent_of_the_mean_size": 1.9, "mean_absolute_difference_in_changes_between_members_as_percent_of_their_mean_size": 54.5}}}, {"quantity": "the polar phase's e33, in C/m²", "methods_and_checks": ["DFT, for one domain at 0 K, from structures that the learned potential PET-MAD proposed. Each functional has its own relaxations. Signs are for an axis along the polarisation, as counted from the fluorite structure. This quantity wasn't checked against measurements in HfO2 or ZrO2."], "members": [{"member": "n = 0 (Hf32O64)", "r²SCAN+rVV10": -1.4, "r²SCAN": -1.27, "PBEsol": -1.34, "HSE06": -1.3}, {"member": "n = 1 (Hf30Yb2O63)", "r²SCAN+rVV10": -1.3, "r²SCAN": -1.17, "PBEsol": -1.23, "LDA": -1.36, "HSE06": -1.17}, {"member": "n = 2 (Hf28Yb4O62)", "r²SCAN": -0.62, "PBEsol": -0.58, "LDA": -0.74, "HSE06": -0.54}, {"member": "n = 3 (Hf26Yb6O61)", "note": "In every method the polar cell lies 38 to 40% of the way from the pure phase to the tetragonal phase, so its piezoelectric constants can be far from an undistorted one's. Of two searches for the stress-free polar phase, before any neutral vacancy was added, the less distorted cell was kept, which lay 39% of the way to another phase or variant. The other, at 45%, was 20 meV per formula unit lower in r²SCAN+rVV10.", "r²SCAN": 0.15, "PBEsol": 0.25, "HSE06": 0.2}]}, {"quantity": "the polar phase's d33 with its plane clamped, in pm/V", "methods_and_checks": ["DFT, for one domain at 0 K, from structures that the learned potential PET-MAD proposed. Each functional has its own relaxations. Signs are for an axis along the polarisation, as counted from the fluorite structure. This quantity wasn't checked against measurements in HfO2 or ZrO2."], "members": [{"member": "n = 0 (Hf32O64)", "r²SCAN+rVV10": -3.42, "r²SCAN": -3.1, "PBEsol": -3.42, "LDA": -3.64, "HSE06": -3.11}, {"member": "n = 1 (Hf30Yb2O63)", "r²SCAN+rVV10": -3.27, "r²SCAN": -2.93, "PBEsol": -3.23, "LDA": -3.45, "HSE06": -2.89}, {"member": "n = 2 (Hf28Yb4O62)", "r²SCAN": -1.46, "PBEsol": -1.26, "LDA": -1.68, "HSE06": -1.2}, {"member": "n = 3 (Hf26Yb6O61)", "note": "In every method the polar cell lies 38 to 40% of the way from the pure phase to the tetragonal phase, so its piezoelectric constants can be far from an undistorted one's. Of two searches for the stress-free polar phase, before any neutral vacancy was added, the less distorted cell was kept, which lay 39% of the way to another phase or variant. The other, at 45%, was 20 meV per formula unit lower in r²SCAN+rVV10.", "r²SCAN": 0.48, "PBEsol": 0.91, "HSE06": 0.63}]}, {"quantity": "the tetragonal phase's mean static permittivity", "methods_and_checks": ["DFT, for one domain at 0 K, from structures that the learned potential PET-MAD proposed. Each functional has its own relaxations. Against measurements, the static permittivity of stress-free cells in r²SCAN+rVV10 had errors of −31 to +145% (8 values) in HfO2 and its alloys and −11 to +27% (6 values) in ZrO2 and its alloys."], "members": [{"member": "n = 0 (Hf32O64)", "r²SCAN+rVV10": 79.6, "r²SCAN": 122.1, "PBEsol": 85.4, "LDA": 56.2, "HSE06": 81.3}, {"member": "n = 1 (Hf30Yb2O63)", "note": "In r²SCAN and HSE06 the tetragonal cell has distorted with the cell's own period, and only 53% of the Hf and Zr that could have eight bonds keep them. That can halve its permittivity. The other methods are in a less distorted form.", "r²SCAN+rVV10": 56.6, "r²SCAN": 38.0, "PBEsol": 59.3, "LDA": 42.5, "HSE06": 35.4}, {"member": "n = 2 (Hf28Yb4O62)", "note": "In r²SCAN+rVV10 it's nearer to the cubic phase than to the tetragonal one. In every method the tetragonal cell has distorted with the cell's own period, and only 24 to 52% of the Hf and Zr that could have eight bonds keep them. That can halve its permittivity. In r²SCAN+rVV10 the tetragonal cell would deform if it were wholly free, so its permittivity is only that of a held cell. The other methods weren't tested for that. The tetragonal phase's atoms moved further after its cell was relaxed, which leaves a stress of 0.7 GPa in r²SCAN+rVV10.", "PBEsol": 28.6, "LDA": 29.3, "HSE06": 26.2}, {"member": "n = 3 (Hf26Yb6O61)", "note": "In r²SCAN+rVV10 it's nearer to the cubic phase than to the tetragonal one. In every method the tetragonal cell has distorted with the cell's own period, and only 49 to 62% of the Hf and Zr that could have eight bonds keep them. That can halve its permittivity.", "r²SCAN+rVV10": 26.8, "r²SCAN": 28.5, "PBEsol": 28.6, "LDA": 26.9, "HSE06": 27.5}]}, {"quantity": "the monoclinic phase's mean static permittivity", "methods_and_checks": ["DFT, for one domain at 0 K, from structures that the learned potential PET-MAD proposed. Each functional has its own relaxations. Against measurements, the static permittivity of stress-free cells in r²SCAN+rVV10 had errors of −31 to +145% (8 values) in HfO2 and its alloys and −11 to +27% (6 values) in ZrO2 and its alloys."], "members": [{"member": "n = 0 (Hf32O64)", "r²SCAN+rVV10": 17.3, "r²SCAN": 17.6, "PBEsol": 18.2, "LDA": 17.5, "HSE06": 17.0}, {"member": "n = 1 (Hf30Yb2O63)", "r²SCAN+rVV10": 17.0, "r²SCAN": 17.4, "PBEsol": 17.9, "LDA": 17.1, "HSE06": 16.7}, {"member": "n = 2 (Hf28Yb4O62)", "r²SCAN+rVV10": 16.4, "r²SCAN": 16.8, "PBEsol": 17.4, "LDA": 16.6, "HSE06": 16.3}, {"member": "n = 3 (Hf26Yb6O61)", "r²SCAN+rVV10": 16.4, "r²SCAN": 16.7, "PBEsol": 17.2, "LDA": 16.5, "HSE06": 16.1}], "agreement": {"margin": 0.2, "all methods": {"on_each_member's_sign": {"agree": 4, "disagree": 0}, "on_each_pair's_order": {"agree": 4, "disagree": 0, "too_close_to_tell": 2}}, "r²SCAN against r²SCAN+rVV10": {"on_each_member's_sign": {"agree": 4, "disagree": 0}, "on_each_pair's_order": {"agree": 4, "disagree": 0, "too_close_to_tell": 2}, "mean_difference": 0.35, "mean_absolute_difference_as_percent_of_the_mean_size": 2.1, "mean_absolute_difference_in_changes_between_members_as_percent_of_their_mean_size": 12.1}, "PBEsol against r²SCAN+rVV10": {"on_each_member's_sign": {"agree": 4, "disagree": 0}, "on_each_pair's_order": {"agree": 5, "disagree": 0, "too_close_to_tell": 1}, "mean_difference": 0.9, "mean_absolute_difference_as_percent_of_the_mean_size": 5.4, "mean_absolute_difference_in_changes_between_members_as_percent_of_their_mean_size": 18.2}, "LDA against r²SCAN+rVV10": {"on_each_member's_sign": {"agree": 4, "disagree": 0}, "on_each_pair's_order": {"agree": 5, "disagree": 0, "too_close_to_tell": 1}, "mean_difference": 0.15, "mean_absolute_difference_as_percent_of_the_mean_size": 0.9, "mean_absolute_difference_in_changes_between_members_as_percent_of_their_mean_size": 12.1}, "HSE06 against r²SCAN+rVV10": {"on_each_member's_sign": {"agree": 4, "disagree": 0}, "on_each_pair's_order": {"agree": 5, "disagree": 0, "too_close_to_tell": 1}, "mean_difference": -0.25, "mean_absolute_difference_as_percent_of_the_mean_size": 1.5, "mean_absolute_difference_in_changes_between_members_as_percent_of_their_mean_size": 18.2}}}]}